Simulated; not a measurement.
{"formula": "Tl2PdICl3", "space_group": "Amm2", "property": "orbital make-up of the electronic states", "method": {"name": "r²SCAN+rVV10, with Löwdin's projections of the states", "program": "our DFT code", "known_error": "In our tests on 61 crystals, our DFT code and VASP agreed within 0.05 eV on a centre and 1 point on a share nine times in ten, but another choice of orbitals often changes a share by 10 to 60% of itself, and typically moves a centre by 0.1 eV, or by 0.3 for an early metal's d and 0.7 for a metal's p."}, "notes": ["Our DFT code projects the states on free atoms' orbitals, made orthogonal by Löwdin's method, and our own script averages over energy, so counts and shares are approximate.", "A shell's centre is the mean energy of the middle 80% of its filled states, over all its element's atoms, and its marks are the means around their 10% and 90% points. Its count includes its share of the bonds, so a formally empty shell has one too.", "The shares of the highest filled and the lowest empty state are means over any states that are degenerate with them. Those within 0.3 eV can differ, since a flatter band nearby can outweigh that state.", "The rest of the states lies in shells that aren't named, such as most elements' outer s, or in no orbital, as between the atoms. Most metals' empty p shells aren't projected on, so their neighbours' counts and shares take in part of that weight.", "These states are calculated without spin–orbit coupling, which would split I 5p and Tl 6p.", "The remaining notes are on the crystal's structure and ground state.", "With spin–orbit coupling a gap in r²SCAN+rVV10 is usually too narrow, so it needn't be nearer the real one than the gap without."], "caution": "The crystal's structure or ground state is in some doubt; see the notes after the results.", "values": {"filled_shells": {"Tl 6s": {"electrons_per_atom": 2.0, "centre_eV": -3.78, "lower_mark_eV": -5.5, "upper_mark_eV": -0.9}, "Tl 6p": {"electrons_per_atom": 0.8, "centre_eV": null, "lower_mark_eV": null, "upper_mark_eV": -1.1}, "Pd 4d": {"electrons_per_atom": 8.9, "centre_eV": -2.1, "lower_mark_eV": -4.7, "upper_mark_eV": -0.7}, "I 5p": {"electrons_per_atom": 5.1, "centre_eV": -1.79, "lower_mark_eV": -4.1, "upper_mark_eV": -0.5}, "Cl 3p": {"electrons_per_atom": 5.4, "centre_eV": -3.07, "lower_mark_eV": -5.0, "upper_mark_eV": -1.2}}, "shares_within_0.3_eV_of_the_valence_band_top_percent": {"I 5p": 54, "Pd 4d": 23, "Cl 3p": 13, "Tl 6s": 8, "Tl 6p": 1, "the rest": 1}, "shares_within_0.3_eV_of_the_conduction_band_bottom_percent": {"Pd 4d": 43, "Cl 3p": 29, "I 5p": 15, "Tl 6p": 5, "the rest": 8}, "shares_of_the_highest_filled_state_percent": {"Cl 3p": 29, "Tl 6s": 27, "I 5p": 25, "Pd 4d": 17, "Tl 6p": 1, "the rest": 1}, "shares_of_the_lowest_empty_state_percent": {"Pd 4d": 44, "Cl 3p": 25, "I 5p": 11, "Tl 6p": 9, "the rest": 10}}, "structure": {"cell": {"a": 4.234, "b": 10.806, "c": 9.629}, "sites": [["Tl", "4d", 0, 0.2302, 0], ["Pd", "2b", 0.5, 0, 0.2542], ["I", "2b", 0.5, 0, 0.5237], ["Cl", "2b", 0.5, 0, 0.0085], ["Cl", "4e", 0.5, 0.2139, 0.2528]], "relaxed_in": "r²SCAN+rVV10", "starting_structure": "a calculated one, made by putting other elements into a structure from the Materials Project or the Crystallography Open Database and relaxing it with the learned potential PET-OMat"}, "ground_state": {"method": "r²SCAN+rVV10", "program": "our DFT code", "energy_above_hull_meV_per_atom": 37, "magnetic_order": "none"}, "notes_on_the_results": {"notes": ["Part of Tl 6p lies far down, among the s bands, which pull its lower mark down to −15.3 eV, and can pull its centre too, which comes out at −4.96 eV, so neither is given as a value.", "Energies are from the valence-band top, and states are counted down to −12 eV, or −17 for Tl 6s, Tl 6p, I 5p and Cl 3p. A shell may have gaps between its marks, so its centre is a mean and needn't be a level. Weight in a distant band can pull a mark far out, and the centre too.", "The remaining notes are on the crystal's structure and ground state.", "In our tests on compounds of Rh, Ir, Pd, Pt or Au with oxygen or a halogen, so narrow a gap in r²SCAN+rVV10 was typically 45 to 65% narrower than HSE06's, which may itself be too wide."]}, "run_times": {"this_property": ["Our DFT code, r²SCAN+rVV10 single point with density of states (7 atoms, 112 k-points, 832-point k-mesh for the density of states): 35 s on 16 vCPUs (Intel Xeon)."]}}